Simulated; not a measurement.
{"formula": "Ra2LaCu2CoO7", "space_group": "Pmmm", "property": "relaxed structure and formation energy", "method": {"name": "r²SCAN+U (U = 2.3 eV on Co)", "program": "dft", "known_error": "On oxides and halides with a U in our tests, it missed measured formation enthalpies by 0.03 eV per atom and volumes by 1% on average."}, "notes": ["One compound that might be among its lowest competing phases, Ra₈Co₇O₂₁ (structure by analogy, space group Fdd2, with 72 atoms in its primitive cell), went uncalculated, so the energy above the hull may be too low.", "DFT took every step of the relaxation. No distortion of lower symmetry was looked for, except any that an order of spins or orbitals brings, so the crystal may be unstable against one.", "The values with spin–orbit coupling rest on a further run, with no atom moved and the spins started along c. All the others leave it out.", "The hull is built from a list of measured and predicted phases of these elements, in the same method. Most of those were relaxed by a learned potential and then loosely by DFT, which in a few left the potential's cell as it was.", "The energies of the metals with a U, and of O₂, F₂ and Cl₂, each have a shift that is fitted to measured formation enthalpies.", "A label such as O1 counts that element's sites, in the structure's order.", "Our list of phases has no other structure of this formula, so none was compared.", "Nearly all the compounds of Ra from which the hull is built are copies of like elements' compounds, so a missing competing phase is likelier than usual.", "r²SCAN binds monovalent Cu in oxides too weakly against divalent Cu and the metal, by about 0.1 eV for each Cu atom in our test against measurement. So it makes Cu₂O unstable against CuO and Cu, though the real one is stable.", "Radium has no stable isotope, so this crystal is radioactive.", "Its gap is called direct or indirect in the zone of the magnetic cell, which is twice as large as the crystal's primitive cell and folds its bands.", "r²SCAN+U can choose the wrong magnetic order, or give one to a crystal that really has none."], "caution": "Some of these results are doubtful; see the notes after them.", "structure": {"cell": {"a": 3.953, "b": 3.928, "c": 12.123}, "sites": [["Ra", "2q", 0, 0, 0.3172], ["La", "1a", 0, 0, 0], ["Cu", "2t", 0.5, 0.5, 0.144], ["Co", "1h", 0.5, 0.5, 0.5], ["O", "1d", 0.5, 0, 0.5], ["O", "2r", 0, 0.5, 0.1306], ["O", "2s", 0.5, 0, 0.1287], ["O", "2t", 0.5, 0.5, 0.352]], "relaxed_in": "r²SCAN+U (U = 2.3 eV on Co)", "before_relaxation": {"source": "a guess, made by putting other elements into another crystal's structure, with its cell estimated from like compounds, by learned potentials and a fit to DFT's volumes", "space_group": "Pmmm", "cell": {"a": 3.934, "b": 3.949, "c": 11.981}, "sites": [["Ra", "2q", 0, 0, 0.3168], ["La", "1a", 0, 0, 0], ["Cu", "2t", 0.5, 0.5, 0.1481], ["Co", "1h", 0.5, 0.5, 0.5], ["O", "1d", 0.5, 0, 0.5], ["O", "2r", 0, 0.5, 0.1346], ["O", "2s", 0.5, 0, 0.1335], ["O", "2t", 0.5, 0.5, 0.3505]]}}, "values": {"formation_energy_eV_per_atom": -2.087, "energy_above_hull_meV_per_atom": 25, "band_gap_eV": 0.3, "gap_is_direct": false, "least_direct_gap_eV": 0.44, "density_g_per_cm3": 7.84, "volume_Å3_per_atom": 14.48, "magnetic_order": "antiferromagnetic", "kind_of_order_is_decided_in_this_method": true, "net_moment_μB_per_formula_unit": 0.0, "formation_energy_with_spin_orbit_eV_per_atom": -2.087, "band_gap_with_spin_orbit_eV": 0.28, "dimensions_of_bonding": 3, "is_polar": false, "nearest_neighbours_Å": {"Co–O": 1.79, "Cu–O": 1.97, "La–O": 2.52, "Ra–O": 2.82}, "neighbours": {"Ra": "10 O at 2.82 to 3.02 Å", "La": "8 O at 2.52 Å [LaO₈ cube]", "Cu": "5 O (2 at 1.97, 2 at 1.98 and 1 at 2.52 Å) [CuO₅ square pyramid]", "Co": "4 O (2 at 1.79 and 2 at 1.96 Å) [CoO₄ square]", "O1": "2 Co at 1.96 Å (180° apart) and 4 Ra at 2.97 Å", "O2 and O3": "2 Cu at 1.97 to 1.98 Å (169 to 171° apart), 2 La at 2.52 Å and 2 Ra at 3.00 to 3.02 Å", "O4": "1 Co at 1.79 Å, 1 Cu at 2.52 Å and 4 Ra at 2.82 Å"}, "shortest_distances_of_other_pairs_Å": {"La–Cu": 3.29, "Ra–Cu": 3.49, "Cu–Cu": 3.49, "Ra–Co": 3.56, "Ra–La": 3.85, "Ra–Ra": 3.93, "La–La": 3.93, "Co–Co": 3.93}, "lowest_mixture_of_other_formulas": [{"formula": "Ra2LaCu3O6", "space_group": "P4/mmm", "share_of_atoms": 0.323, "formation_energy_eV_per_atom": -2.108, "structure_is_by_analogy": true}, {"formula": "Ra6La2Co4O15", "space_group": "Cc", "share_of_atoms": 0.275, "formation_energy_eV_per_atom": -2.424, "structure_is_by_analogy": true}, {"formula": "Ra2Cu3O6", "space_group": "P2/m", "share_of_atoms": 0.214, "formation_energy_eV_per_atom": -1.62, "structure_is_by_analogy": true}, {"formula": "La2CuO4", "space_group": "I4/mmm", "share_of_atoms": 0.104, "formation_energy_eV_per_atom": -2.959, "structure_is_from": "the Materials Project"}, {"formula": "Co3O4", "space_group": "Fd-3m", "share_of_atoms": 0.084, "formation_energy_eV_per_atom": -1.309, "structure_is_from": "the Materials Project"}], "energy_above_that_mixture_meV_per_atom": 25}, "notes_on_the_results": {"notes": ["Through its 10 O, Ra shares faces with 4 Ra, 1 La and 4 Cu, edges with 1 Ra and 4 Co, and corners with 6 Ra and 4 La. Through its 8 O, La shares faces with 2 Ra, edges with 4 La and 8 Cu, and corners with 8 Ra. Through its 5 O, Cu shares faces with 4 Ra, edges with 4 La, and corners with 4 Cu (Cu–O–Cu 169 to 171°) and 1 Co. Through its 4 O, Co shares edges with 8 Ra, and corners with 2 Cu and 2 Co (Co–O–Co 180°).", "The formation energy is relative to bcc Ra, double hcp La, fcc Cu, Co's fitted energy and O₂'s fitted energy.", "The relaxed crystal is itself among the listed phases, one built by analogy with a form of Ba₂LaCu₂CoO₇.", "Occupations of the d shells' natural orbitals, out of 1 for each spin, with U = 2.3 eV on Co: Co, majority 1.00 × 3, 0.96, 0.59 and minority 1.00, 0.93, 0.41, 0.17, 0.16.", "The electrons with a U may settle in several states, and this is the lowest that a search found in this cell. The orbitals with a U have less symmetry than the starting structure, and the atoms were free to follow.", "The crystal has moments on Cu, which has no U, and in our tests on such compounds the gap in r²SCAN+U was typically a third of HSE06's."]}, "run_times": {"relaxation_and_ground_state": ["r²SCAN+U single point, 7 runs: from 63 s (13 atoms, 140 k-points, light settings) to 2.2 min (26 atoms, 18 k-points, spin-polarised, light settings) on 4 vCPUs (Intel Xeon), summing to 11 min.", "r²SCAN+U single point, 18 runs (spin-polarised, light settings): from 15 s (13 atoms, 144 k-points) to 81 s (26 atoms, 72 k-points) on 16 vCPUs, summing to 13 min.", "r²SCAN+U search for the lowest filling of the orbitals, 2 runs (spin-polarised, light settings): 72 s (26 atoms, 9 k-points) and 4.4 min (13 atoms, 12 k-points) on 4 vCPUs (Intel Xeon).", "r²SCAN+U relaxation, 7 runs (spin-polarised): from 2.4 min (26 atoms, 100 k-points, 2 steps) to 9.2 min (13 atoms, 448 k-points, 4 steps) on 16 vCPUs, summing to 39 min.", "r²SCAN+U single point with band energies, 3 runs (26 atoms, spin-polarised): from 47 s (48 k-points, bands at 9 k-points) to 3.1 min (100 k-points, bands at 132 k-points) on 16 vCPUs (Intel Xeon), summing to 6.7 min.", "r²SCAN+U+SOC single point with band energies (26 atoms, 48 k-points, bands at 9 k-points): 12 min on 16 vCPUs (Intel Xeon).", "Together these used 20 vCPU-hours."]}}